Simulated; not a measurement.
{"formula": "Rb2Np2SnSe6", "space_group": "C2/m", "property": "refractive index and optical absorption", "method": {"name": "r²SCAN+rVV10 by independent particles, moved to HSE06's gap, without excitons, local fields, phonons or spin–orbit coupling", "program": "dft", "known_error": "We have no test on magnets, and in our tests on 54 other crystals with direct gaps over 1.2 eV, it missed the refractive index measured below the gap by 3% on average."}, "notes": ["Spin–orbit coupling, which is left out, splits a partly filled f shell, and may change the gap and this spectrum markedly.", "The onsets share the error of HSE06's gap. We have no test on such magnets, and in our tests on four magnetic dioxides of actinides HSE06 missed the measured gap by 0.3 eV on average.", "The remaining notes are on the crystal's structure and ground state.", "A partly filled 5f shell has several states in r²SCAN, and a calculation can end in one that is up to 0.1 eV per atom above the lowest, with another gap and another ranking of the magnetic orders.", "The ground state's moments on neptunium are the spins alone, without the orbital moments that spin–orbit coupling brings. The real moments on neptunium, and their order, may be quite different, or they may vanish.", "r²SCAN puts the filled 5f levels of neptunium too high and the empty ones too low, so the real gap may be much wider than r²SCAN's.", "r²SCAN+rVV10 can choose the wrong magnetic order, or give one to a crystal that really has none."], "caution": "Some of these results are doubtful; see the notes after them.", "structure": {"cell": {"a": 7.322, "b": 12.73, "c": 8.253, "beta": 106.09}, "sites": [["Rb", "4g", 0, 0.1591, 0], ["Np", "4h", 0, 0.3339, 0.5], ["Sn", "2c", 0, 0, 0.5], ["Se", "4i", 0.2906, 0, 0.3045], ["Se", "8j", 0.2351, 0.1755, 0.6937]], "relaxed_in": "r²SCAN+rVV10", "starting_structure": "a calculated one from the Alexandria database"}, "values": {"refractive_index_at_long_wavelengths": 2.52, "electronic_permittivity": 6.33, "refractive_index_at_589_nm": 2.61, "refractive_index_at_589_nm_by_polarisation": {"perpendicular to the ab plane": 2.38, "at 26° from b": 2.66, "at 26° from a": 2.79}, "birefringence_at_long_wavelengths": 0.408, "birefringence_at_589_nm": 0.409, "abbe_number": null, "onset_of_direct_absorption_at_1_per_μm_eV": 1.46, "onset_above_band_gap_eV": 0.09, "onset_of_direct_absorption_at_10_per_μm_eV": 1.85, "direct_absorption_at_589_nm_per_μm": 3.7, "efficiency_of_an_ideal_solar_cell_0.5_μm_thick_by_direct_absorption_percent": 30.2}, "ground_state": {"method": "r²SCAN+rVV10", "program": "dft", "energy_above_hull_meV_per_atom": 31, "magnetic_order": "antiferromagnetic"}, "notes_on_the_results": {"notes": ["Every transition is moved up by 0.74 eV, which makes the least direct gap 1.40 eV, as in HSE06. The band gap in HSE06 is 1.37 eV, and without phonons nothing is absorbed between the two.", "The transition across r²SCAN+rVV10's least direct gap is forbidden or nearly so: its Kane energy 2|p|²/m is under 0.01 eV. The first transition at that point whose mean Kane energy is 1 eV or more lies 2.76 eV higher.", "Some polarisation reaches 1 per μm at 1.41 eV, and at 2.38 eV all of them do, a spread of 0.97 eV. The first polarisation lies at 31° from b and the last perpendicular to the ab plane, 78° apart.", "Up to 8 eV, the mean ε₂, smoothed by 0.1 eV, has peaks of 2.1 at 1.7 eV, 3.1 at 2.9 eV, 9.7 at 4.8 eV and 8.1 at 5.7 eV.", "Light of 589 nm lies above the direct gap, so the index there is the real part of a complex one, which we haven't tested and which can change fast with the wavelength. The mean index rises by 0.4273 from 656 to 486 nm, for an Abbe number of 3.8, which doesn't count, since the crystal absorbs at or near those wavelengths.", "Sunlight (AM1.5G) offers 34.0 mA/cm² above the band gap of 1.37 eV, of which a film 500 nm thick on a mirror, with no reflection at its front, absorbs 30.6. With only the radiative loss of a perfect absorber with that gap, a film's efficiency would be 30.2%. That is as uncertain as the absorption near the edge.", "The shift exceeds the gap that it corrects, so the strength of the absorption near the edge is uncertain. Where that absorption is strong, the index is uncertain too, even at long wavelengths. In a magnet one shift for all transitions is crude, and those within an ion's own shell, which colour many such crystals, are missing. With Np, spin–orbit coupling could lower the edge by anything from almost nothing to about 1.2 eV, and no value from this spectrum is corrected for that. If p, d or f levels of Np form a band edge, spin–orbit coupling mixes them, which can brighten a weak or forbidden transition, though not one that parity forbids, and can shrink the spread between polarisations. r²SCAN+rVV10 misplaces the f levels of Np, so the transitions from or to them are unreliable.", "The remaining notes are on the crystal's structure and ground state.", "The ground state's band edges weren't searched for again with spin–orbit coupling, so its gap with that may be too wide."]}, "run_times": {"this_property": ["HSE06 single point with band energies (22 atoms, 12 k-points, bands at 9 k-points, spin-polarised): 24 min on 32 vCPUs (Intel Xeon).", "PBEsol+U single point, 2 runs (22 atoms, 4 k-points, spin-polarised): 50 s to 5.5 min each on 4 vCPUs (AMD EPYC).", "PBEsol+U search for the lowest filling of the orbitals (22 atoms, 4 k-points, spin-polarised, light settings): 7.8 min on 4 vCPUs (AMD EPYC).", "HSE06 single point with band energies, with its SCF unconverged, 2 runs (22 atoms, 12 k-points, bands at 9 k-points, spin-polarised): 4.7 to 9.1 min each on 32 vCPUs (AMD EPYC).", "r²SCAN+rVV10 single point with independent-particle optics, 2 runs (22 atoms, 72 k-points, spin-polarised): 10 min (1 k-point for the optics, 85 empty bands) and 56 min (175 empty bands, k·p interpolation between the k-points) on 32 vCPUs.", "Together these used 56 vCPU-hours."]}}